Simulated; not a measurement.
{"material": "amorphous La₂Hf₂O₇", "defect": "interstitial O", "method": "These results are calculated by density functional theory, in the hybrid HSE06 unless a key names another functional. The film is modelled by 6 periodic cells, with no surface, which were chosen from 8 for a low energy and a wide gap. First the learned potential PET-MAD-S 1.6 quenched them from the melt at about 80 K/ps, with springs to keep hot anions from pairing. r²SCAN then aged each by keeping whichever of over 100 local disturbances lowered it, and r²SCAN+rVV10 relaxed it to zero stress. Plain r²SCAN then relaxed its atoms once more. Each site is a random hollow of a cell. The film only relaxes about the defect, and isn't melted or annealed with it. The search can move the defect by a bond or more, and to another place at each charge. Our plane-wave PAW DFT code relaxed each charge at fixed volume and spin, first in r²SCAN (500 eV) from distorted starts and from the neighbouring charges' structures, and then in HSE06 (450 eV) from the best of those, at Γ. Spin–orbit coupling and zero-point motion are left out. Charged cells have Kumagai and Oba's correction, and vertical levels that of Gake et al., both in our own code, with the film's dielectric constants from perturbation theory in r²SCAN, at Γ in one to three of its cells.", "known_error": "In our tests, mostly on vacancies, H and main-group guests in oxides and nitrides, a site's thermodynamic level in HSE06 moved by 0.05 eV in VASP at the same structures (root mean square), by 0.2 in a cell four times as large, and by 0.2 with 60% more starts, which moved a mean of six sites by 0.1. Most hardly moved, and a few by 1 eV or more. Those starts moved HSE06's vertical levels by 0.4 eV, and formation energies in both HSE06 and r²SCAN by 0.2, apart from two sites in Si₃N₄. Where we compared them, HSE06's gaps of such cells lay from about 1.5 eV under measured ones (SiO₂ and AlN) to about 1 over (Nb₂O₅), so whether a level near an edge is in a real film's gap isn't settled.", "check_against_measurements": "In HSE06, eleven vertical levels in amorphous oxides were 0.9 eV from measured absorption, photoemission and detrapping energies (root mean square), which misses our bar of 0.6, though an absorption also has the attraction that these leave out. The error in a change was 1.2 eV, against 2.1 for predicting none. HSE06's thermodynamic levels in two silicate glasses failed against redox potentials in melts: under 80% of pairs were in order, and changes were worse than predicting none. A melt compensates each charge and these cells don't, and the errors follow the defect's charge, by about 1 eV for each unit.", "definitions": "A level is the Fermi level at which two relaxed charges are equal in energy, whatever barrier lies between them. A vertical level keeps the atoms of its first charge, and has no attraction between electron and hole. Each method's edges are its own highest filled and lowest empty levels of the same cell with nothing added. They can be tail states, and they and the film's own traps can lie on the miscoordinated atoms that a fast quench leaves. U is the level at which a charge gains an electron less that at which it loses one. It is given only at sites where every carrier is on or beside the defect, so its mean needn't be the difference of the mean levels. A carrier counts as spread if under about half of it lies in a sphere of 15 atoms' volume. So small a cell can't hold a shallow, hydrogen-like state. A state with no unpaired electron is spin-restricted. Each method has its own state of each charge, which is the lowest that it found, except that one with a spread carrier has to be 0.7 eV lower to count, and one with a carrier trapped elsewhere 0.5 eV. Charges that weren't tried can be lower, as the film itself can trap further carriers. A bond is any contact within 0.45 Å of the covalent radii's sum that no third atom bridges at over 80°. Formation energies have the Fermi level at the method's own valence edge, and exchange atoms with O₂ molecules. They leave out what the glass itself gained, where undoing the defect shows a gain.", "charges_tried": ["+1", "0", "−1", "−2"], "sites": 6, "levels": [{"charges": "+1/0", "above_valence_edge_in_hse06_ev": {"mean": 0.74, "standard_deviation": 0.15, "sites": 6}, "below_conduction_edge_in_hse06_ev": {"mean": 4.59, "standard_deviation": 0.18, "sites": 6}, "above_valence_edge_by_site_in_hse06_ev": [0.71, 0.74, 0.85, 0.95, 0.63, 0.54], "above_valence_edge_in_r2scan_ev": {"mean": 0.03, "standard_deviation": 0.11, "sites": 6}}, {"charges": "0/−1", "above_valence_edge_in_hse06_ev": {"mean": 2.22, "standard_deviation": 0.25, "sites": 6}, "below_conduction_edge_in_hse06_ev": {"mean": 3.11, "standard_deviation": 0.19, "sites": 6}, "above_valence_edge_by_site_in_hse06_ev": [2.14, 1.85, 2.49, 2.09, 2.48, 2.27], "above_valence_edge_in_r2scan_ev": {"mean": 1.2, "standard_deviation": 0.25, "sites": 6}}, {"charges": "−1/−2", "above_valence_edge_in_hse06_ev": {"mean": 1.28, "standard_deviation": 0.38, "sites": 6}, "below_conduction_edge_in_hse06_ev": {"mean": 4.05, "standard_deviation": 0.31, "sites": 6}, "above_valence_edge_by_site_in_hse06_ev": [1.15, 0.7, 1.66, 1.62, 1.51, 1.03], "above_valence_edge_in_r2scan_ev": {"mean": 0.61, "standard_deviation": 0.35, "sites": 6}}, {"charges": "0/−2", "above_valence_edge_in_hse06_ev": {"mean": 1.75, "standard_deviation": 0.29, "sites": 6}, "below_conduction_edge_in_hse06_ev": {"mean": 3.58, "standard_deviation": 0.22, "sites": 6}, "above_valence_edge_by_site_in_hse06_ev": [1.64, 1.27, 2.07, 1.85, 2.0, 1.65], "above_valence_edge_in_r2scan_ev": {"mean": 0.91, "standard_deviation": 0.28, "sites": 6}}], "vertical_levels": [{"from_charge": "+1", "to_charge": "0", "above_valence_edge_in_hse06_ev": {"mean": 2.63, "standard_deviation": 0.3, "sites": 6}, "below_conduction_edge_in_hse06_ev": {"mean": 2.7, "standard_deviation": 0.38, "sites": 6}, "above_valence_edge_by_site_in_hse06_ev": [3.08, 2.84, 2.61, 2.6, 2.42, 2.24]}, {"from_charge": "−1", "to_charge": "0", "above_valence_edge_in_hse06_ev": {"mean": -0.13, "sites": 1}, "below_conduction_edge_in_hse06_ev": {"mean": 5.53, "sites": 1}, "above_valence_edge_by_site_in_hse06_ev": [null, null, null, -0.13, null, null], "notes_on_hse06": ["At 5 of the 6 sites there is no value, as a carrier lay away from the defect, the orbital nearest the gap wasn't the defect's, the changed state wasn't found on it, or a calculation failed. The mean leaves such sites out.", "At 1 of the 6 sites it lies within the valence band."]}, {"from_charge": "−1", "to_charge": "−2", "above_valence_edge_in_hse06_ev": {"mean": 3.02, "standard_deviation": 0.51, "sites": 6}, "below_conduction_edge_in_hse06_ev": {"mean": 2.31, "standard_deviation": 0.45, "sites": 6}, "above_valence_edge_by_site_in_hse06_ev": [3.03, 2.36, 3.49, 3.17, 3.59, 2.47]}, {"from_charge": "−2", "to_charge": "−1", "above_valence_edge_in_hse06_ev": {"mean": 0.29, "standard_deviation": 0.04, "sites": 3}, "below_conduction_edge_in_hse06_ev": {"mean": 5.1, "standard_deviation": 0.1, "sites": 3}, "above_valence_edge_by_site_in_hse06_ev": [null, null, 0.33, 0.3, 0.25, null], "notes_on_hse06": ["At 3 of the 6 sites there is no value, as a carrier lay away from the defect, the orbital nearest the gap wasn't the defect's, the changed state wasn't found on it, or a calculation failed. The mean leaves such sites out."]}], "u_by_charge_in_hse06_ev": {"0": {"mean": 1.48, "standard_deviation": 0.31, "sites": 6}, "−1": {"mean": -0.94, "standard_deviation": 0.27, "sites": 6}}, "states_in_hse06": [{"charge": "+1", "sites_by_where_its_carriers_lie": {"on or beside the defect": 6}, "sites_where_it_is_the_lowest_of_the_charges_tried_somewhere_in_the_gap": 6, "sites_by_unpaired_electrons": {"1": 6}, "sites_by_element_with_most_spin": {"O": 6}, "sites_with_a_new_bond_between_anions": {"O–O": 6}, "formation_energy_in_hse06_ev": {"mean": -0.54, "standard_deviation": 0.3, "sites": 6}, "formation_energy_in_r2scan_ev": {"mean": 0.03, "standard_deviation": 0.25, "sites": 6}}, {"charge": "0", "sites_by_where_its_carriers_lie": {"on or beside the defect": 6}, "sites_where_it_is_the_lowest_of_the_charges_tried_somewhere_in_the_gap": 6, "sites_by_unpaired_electrons": {"0": 6}, "sites_with_a_new_bond_between_anions": {"O–O": 6}, "formation_energy_in_hse06_ev": {"mean": 0.19, "standard_deviation": 0.31, "sites": 6}, "formation_energy_in_r2scan_ev": {"mean": 0.06, "standard_deviation": 0.27, "sites": 6}}, {"charge": "−1", "sites_by_where_its_carriers_lie": {"on or beside the defect": 6}, "sites_where_it_is_the_lowest_of_the_charges_tried_somewhere_in_the_gap": 0, "sites_by_unpaired_electrons": {"1": 6}, "sites_by_element_with_most_spin": {"O": 6}, "formation_energy_in_hse06_ev": {"mean": 2.41, "standard_deviation": 0.23, "sites": 6}, "formation_energy_in_r2scan_ev": {"mean": 1.27, "standard_deviation": 0.26, "sites": 6}}, {"charge": "−2", "sites_where_it_is_the_lowest_of_the_charges_tried_somewhere_in_the_gap": 6, "sites_by_unpaired_electrons": {"0": 6}, "formation_energy_in_hse06_ev": {"mean": 3.69, "standard_deviation": 0.54, "sites": 6}, "formation_energy_in_r2scan_ev": {"mean": 1.88, "standard_deviation": 0.55, "sites": 6}}], "film": {"cells": 6, "atoms_in_a_cell": {"Hf": 20, "La": 20, "O": 70}, "atoms_of_all_its_cells_by_number_of_bonds_in_r2scan": {"Hf": {"5": 11, "6": 97, "7": 12}, "La": {"5": 4, "6": 22, "7": 49, "8": 41, "9": 4}, "O": {"2": 1, "3": 117, "4": 283, "5": 19}}, "density_in_r2scan_rvv10_g_per_cm3": 7.65, "static_dielectric_constant_in_r2scan": 21.95, "electronic_dielectric_constant_in_r2scan": 4.19, "gap_in_hse06_ev": 5.33, "gap_in_r2scan_ev": 4.24, "cells_found_to_trap_one_hole_stably_with_nothing_added_in_hse06": "6 of 6", "level_of_that_hole_above_valence_edge_in_hse06_ev": {"mean": 0.78, "standard_deviation": 0.09, "sites": 6}, "cells_found_to_trap_one_electron_stably_with_nothing_added_in_hse06": "6 of 6", "level_of_that_electron_above_valence_edge_in_hse06_ev": {"mean": 4.6, "standard_deviation": 0.2, "sites": 6}}, "run_times": ["a batch of r²SCAN relaxations in our DFT code, 182 runs (110 to 111 atoms): 16 to 1,676 s each on 16 vCPUs (AMD EPYC, Intel Xeon).", "a batch of HSE06 relaxations in our DFT code, 50 runs (2 to 111 atoms): 22 to 956 s each on 16 vCPUs (AMD EPYC, Intel Xeon).", "a batch of HSE06 single points in our DFT code, 6 runs (111 atoms): 109 to 869 s each on 16 vCPUs (AMD EPYC)."]}